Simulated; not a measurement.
{"formula": "Hf", "space_group": "Cmcm", "property": "plasma frequency and Fermi velocity", "method": {"name": "r²SCAN", "program": "The DFT code and BoltzTraP2 26.3.1", "known_error": "In our tests on 28 metals, its plasma frequencies missed the measured ones by 13% in the median and were mostly too high, most of all in the magnets Fe and FeSn, at 1.7 and 2.6 times the measured."}, "notes": ["BoltzTraP2 interpolated the bands from 1026 irreducible k-points. The sums over the Fermi surface are at 300 K, without spin–orbit coupling. The plasma frequency is Drude's, unscreened. All electrons are taken to have one mean free path λ, which isn't calculated. Correlations that make electrons heavier are left out."], "structure": {"cell": {"a": 3.101, "b": 11.645, "c": 4.916}, "sites": [["Hf", "4c", 0, 0.0649, 0.25], ["Hf", "4c", 0, 0.3207, 0.25]], "relaxed_in": "r²SCAN", "starting_structure": "a calculated one from the Alexandria database"}, "values": {"plasma_frequency_eV": 3.59, "rms_fermi_velocity_1e5_m_per_s": 3.39, "resistivity_times_mean_free_path_1e-16_ohm_m2": 13.7, "lowest_plasma_frequency_eV": 3.31, "highest_plasma_frequency_eV": 3.85, "resistivity_times_mean_free_path_along_best_axis_1e-16_ohm_m2": 11.5, "resistivity_times_mean_free_path_along_worst_axis_1e-16_ohm_m2": 16.6}, "ground_state": {"method": "r²SCAN", "program": "dft", "energy_above_hull_meV_per_atom": 47, "magnetic_order": "none"}, "notes_on_the_results": {"notes": ["The plasma frequency is 3.85 eV along b, 3.60 along c and 3.31 along a, with a root mean square of 3.59. On their own k-mesh, these sums have 0.95 states per eV and atom at the Fermi level.", "The resistivity times λ is 11.5 × 10⁻¹⁶ Ω m² along b, 13.8 along c and 16.6 along a, with a harmonic mean of 13.7.", "The remaining notes are on the crystal's structure and ground state.", "Another structure of this formula, a measured one (COD 1539076) in space group P6_3/mmc, lies 47 meV per atom below the crystal."]}, "run_times": {"this_property": ["r²SCAN single point with band energies, 4 runs (4 atoms, 560 k-points): from 15 s (bands at 159 k-points) to 24 s (bands at 320 k-points) on 4 vCPUs (AMD EPYC), summing to 84 s.", "r²SCAN single point with band energies (4 atoms, 560 k-points, bands at 1,026 k-points): 12 s on 16 vCPUs (AMD EPYC).", "BoltzTraP2, band interpolation and Boltzmann transport, 3 runs (4 atoms, 6 bands): from 4 s (159 irreducible k-points) to 8 s (1,026 irreducible k-points) on 4 vCPUs (AMD EPYC), summing to 17 s.", "Together these used 9.9 vCPU-minutes."]}}